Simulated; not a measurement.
{"formula": "CaLa3Zn4", "space_group": "P4/mmm", "property": "Bader charges", "method": {"name": "r²SCAN, with Bader's analysis of the density", "program": "our DFT code", "known_error": "In our tests on over 100 crystals, our DFT code's and VASP's mean charges of an element differed by 0.01 e in the median, and by about 0.3 e at most, in perchlorates, where our DFT code's match a calculation with all the electrons."}, "notes": ["A Bader charge is not an oxidation state: in a salt it's usually smaller, and in an alloy it also counts how the atoms share the space.", "Our own script averages the atoms' charges, and gives any maximum of the density on a bond between two like atoms of a non-metal or metalloid to those atoms.", "Electrons between the atoms, as in an electride, count as an atom's unless the density has a maximum there."], "caution": "The crystal's structure or ground state is in some doubt; see the notes after the results.", "structure": {"cell": {"a": 5.285, "c": 7.459}, "sites": [["Ca", "1a", 0, 0, 0], ["La", "1b", 0, 0, 0.5], ["La", "1c", 0.5, 0.5, 0], ["La", "1d", 0.5, 0.5, 0.5], ["Zn", "4i", 0, 0.5, 0.2451]], "relaxed_in": "r²SCAN", "starting_structure": "a calculated one from the Alexandria database"}, "values": {"mean_charges_e": {"Ca": 1.3, "La": 1.13, "Zn": -1.17}, "mean_basin_volumes_Å3": {"Ca": 15.4, "La": 25.9, "Zn": 28.8}}, "ground_state": {"method": "r²SCAN", "program": "our DFT code", "energy_above_hull_meV_per_atom": 11, "magnetic_order": "ferromagnetic", "kind_of_order_is_decided_in_this_method": false}, "notes_on_the_results": {"notes": ["The remaining notes are on the crystal's structure and ground state.", "The magnetic order is undecided, since a rougher run with opposed spins, which are slight within the atomic spheres, ended near or below parallel spins and wasn't followed up. DFT often gives a metal weak moments that the real one lacks, so this one's may not be real."]}, "run_times": {"this_property": ["Our DFT code, r²SCAN single point with Bader charges (8 atoms, 490 k-points, spin-polarised): 74 s on 4 vCPUs (AMD EPYC)."]}}